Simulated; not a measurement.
{"material": "amorphous SiO₂/largely crystalline HfO₂ with an oxide layer of 75% Dy and 25% Ca", "family": "dipole layers between amorphous silica and largely crystalline hafnia", "design": {"dopant": "Ca", "codopant": "Dy", "share": 75}, "added_cations_1e14_per_cm2": {"Ca": 1.81, "Dy": 5.44}, "method": "Learned potentials made this structure. NEP89 quenched the two films, and PET-MAD relaxed them, and then, with every mass set to 25 u, melted the middle of the stack at 5000 K, held it at 3200 K for 4.5 ps, cooled it to 1400 K in 9 ps and then to 100 K, and relaxed it. r²SCAN in our DFT code at 500 eV (PAW, Γ point, dipole correction) then relaxed it for up to 12 steps, towards 0.12 eV/Å. Atoms tagged 0 stayed where the potentials put them, and those tagged 2 moved as one body. The undoped stacks' and crystalline oxides' values were calculated beforehand in our DFT code, with the same PAW files. A threshold shift is the vacuum step of a blank, which is the same stack with a layer of HfO₂, less this stack's. The learned potential is poor for open 4f shells, so it melted Y in place of Dy, and only the DFT relaxation tells the two apart. There Dy is trivalent, with its 4f electrons held in the core, so their levels are left out of the gap.", "check_against_measurements": "This method missed its check: for six elements, differences between mean shifts were 0.32 V off, where 0.25 was allowed and predicting no change gives 0.44. That supports a large change's direction, and not its size. The other quantities are unchecked. No measured shift was compared for Ca. Measured with Dy alone, in other stacks: about −0.25 V from a 1 nm cap, of which an unknown share reached the interface (Van Elshocht et al., Journal of Vacuum Science and Technology B 27, 209, 2009).", "limits": "There is no silicon channel, gate metal or fixed charge, and the layer was put at the interface by hand. The potentials have no explicit long-range electrostatics. PET-MAD's energies favour large dipoles more than r²SCAN's do, so it probably exaggerates differences between layers. The slab's free faces can set its gap. The melt's height is fixed by an assumed volume for each oxide, which the added thickness mostly repeats.", "note": "This is one small glass. Its step scatters from glass to glass by 0.6 to 1.2 V, depending on the layer, so only the mean of many is a prediction. A state's shares are as our DFT code divides it among the atoms, and another division would give other shares.", "caution": "Some of these results are doubtful; see the notes after them.", "zero_of_the_shifts": "The blank only adds HfO₂ to HfO₂, which should shift nothing, yet its vacuum step lies 0.26 ± 0.05 V from that of the stack with no layer, for an unknown cause. So the zero of these shifts is unsure by about that much, and those from the blank were mostly more negative than the measured ones.", "threshold_shift_of_all_cells_V": {"mean": -0.595, "standard_error": 0.078, "cells": 128, "mean_from_the_stack_with_no_layer": -0.33}, "r2SCAN": {"vacuum_step_hafnia_less_silica_eV": -0.24, "slab_gap_eV": 4.195, "highest_filled_state_shares": {"Si": 0.0, "O": 0.95, "Hf": 0.04, "Dy": 0.0, "Ca": 0.0}, "lowest_empty_state_shares": {"Si": 0.05, "O": 0.57, "Hf": 0.2, "Dy": 0.17, "Ca": 0.01}, "threshold_shift_V": -1.001, "largest_force_left_eV_per_angstrom": 0.105, "dopants": {"Ca": {"effective_coordination_number": 4.49, "oxygen_bond_angstrom": 2.314, "share_of_its_oxygens_on_Si": 0.56, "share_of_its_oxygens_on_Hf": 0.56}, "Dy": {"effective_coordination_number": 5.0, "oxygen_bond_angstrom": 2.241, "share_of_its_oxygens_on_Si": 0.33, "share_of_its_oxygens_on_Hf": 0.75}}, "Si_O_Si_bridges": 43, "oxygens_on_one_Si": 10, "O_O_bonds": 0}, "structure_from_the_learned_potentials": {"cell_angstrom": [10.5, 10.5, 29.0], "elements": "Si Si O O O O Si Si O Si Si Si O O Si O O O O O Si Si Si O Si Si O O Si Si O Si O O O O O Si Si O O O O O O O O O O O Si O Si O O O Si O O O Si O O O O O O O O Si Si O O O O O Hf Hf Hf O O O Hf O O O O O Hf O Hf O Hf O O O O Hf O O Hf O Hf Hf Hf O O Hf Hf O Hf O O O O O Hf O O O O O Hf Hf Hf O Hf O Hf O O O O O O Hf O O O O O Hf O Hf O O O O Dy O Ca O Ca O Dy Dy Dy Dy O O O O Dy", "tags": "1110111010001000001010101001111100010000111001100100101001011110011001011121111112121222212121211222122211121122221211122121211222111122222211211111111111111111111", "positions_angstrom": [[4.707, 1.269, 13.707], [8.122, 1.076, 9.189], [2.15, 5.838, 9.612], [2.651, 1.291, 7.2], [3.858, 10.401, 13.34], [7.515, 8.459, 12.942], [3.87, 9.158, 12.303], [8.625, 1.405, 6.09], [6.047, 6.562, 11.88], [2.862, 2.906, 7.13], [1.826, 6.92, 8.483], [10.411, 3.842, 6.041], [2.639, 4.641, 13.299], [6.499, 3.457, 7.364], [7.624, 4.631, 7.408], [4.256, 3.054, 6.209], [7.015, 5.874, 6.584], [8.949, 10.359, 5.668], [5.318, 9.011, 11.625], [7.37, 8.236, 5.542], [0.22, 0.27, 10.945], [3.783, 0.12, 7.237], [2.707, 4.348, 9.961], [3.461, 9.398, 6.206], [6.63, 8.034, 11.67], [7.291, 8.768, 8.748], [8.755, 1.414, 7.734], [7.482, 5.683, 13.998], [0.22, 4.338, 11.61], [7.975, 3.917, 10.247], [0.261, 5.9, 11.932], [3.935, 4.002, 12.59], [2.096, 7.242, 5.337], [6.136, 8.044, 7.858], [7.091, 1.838, 5.604], [4.047, 2.381, 12.748], [9.135, 4.276, 6.953], [0.604, 6.722, 5.824], [6.324, 7.329, 6.395], [3.176, 3.6, 8.589], [4.573, 1.48, 15.312], [10.432, 9.421, 11.787], [7.456, 2.414, 9.825], [7.843, 4.937, 8.971], [9.776, 2.42, 5.458], [7.407, 8.136, 10.234], [1.533, 8.36, 9.129], [1.421, 3.504, 6.624], [3.222, 7.095, 7.66], [9.531, 3.858, 10.624], [3.409, 7.758, 6.182], [8.639, 8.682, 7.789], [6.57, 5.29, 12.738], [4.869, 7.239, 5.673], [2.809, 9.327, 11.109], [10.0, 7.893, 5.559], [8.78, 8.806, 6.141], [1.277, 0.293, 9.703], [7.026, 10.352, 8.996], [7.23, 4.316, 11.613], [0.511, 2.001, 13.449], [1.494, 3.7, 10.804], [10.494, 3.518, 13.06], [5.224, 0.85, 7.013], [3.758, 9.966, 8.698], [1.624, 2.247, 14.616], [3.959, 4.368, 10.991], [0.204, 5.249, 5.204], [0.657, 6.54, 7.442], [2.412, 9.643, 9.582], [5.748, 2.313, 6.492], [9.229, 0.67, 10.351], [0.879, 2.558, 20.056], [6.028, 0.917, 17.782], [7.928, 2.481, 23.791], [8.446, 2.278, 19.206], [8.098, 6.416, 18.178], [1.757, 4.347, 15.068], [5.395, 7.76, 19.496], [3.547, 3.919, 15.916], [0.998, 9.474, 20.082], [2.678, 5.986, 23.784], [0.264, 7.541, 19.617], [10.37, 2.484, 23.734], [5.013, 6.742, 15.612], [7.93, 5.98, 23.786], [2.671, 9.485, 23.788], [10.323, 7.737, 21.777], [9.074, 7.733, 23.364], [8.075, 4.559, 17.454], [6.488, 9.481, 22.263], [10.342, 5.905, 18.167], [9.075, 0.73, 23.366], [4.084, 6.332, 18.784], [7.601, 4.228, 21.974], [7.592, 2.259, 16.12], [5.495, 9.314, 15.476], [3.822, 0.732, 23.364], [5.074, 0.731, 21.779], [7.603, 0.729, 21.978], [2.154, 9.881, 18.375], [5.074, 7.73, 21.777], [3.822, 7.734, 23.361], [3.824, 4.233, 23.365], [7.101, 2.855, 17.983], [3.964, 9.177, 19.038], [1.288, 5.918, 20.184], [1.238, 5.986, 22.258], [6.486, 0.557, 15.785], [8.141, 9.9, 15.427], [6.488, 5.98, 22.262], [7.602, 7.732, 21.976], [5.074, 4.232, 21.781], [10.325, 0.732, 21.778], [6.281, 9.55, 20.137], [10.371, 5.985, 23.731], [4.191, 5.533, 16.871], [6.469, 7.509, 17.842], [3.029, 3.994, 18.902], [2.352, 7.736, 21.969], [2.353, 0.736, 21.972], [2.508, 10.118, 16.377], [6.487, 2.478, 22.264], [4.775, 4.461, 19.702], [1.235, 9.486, 22.258], [5.753, 2.563, 19.911], [5.058, 0.588, 19.526], [10.366, 9.486, 23.733], [1.238, 2.484, 22.26], [2.677, 2.485, 23.789], [9.858, 1.12, 14.148], [0.551, 8.333, 14.86], [5.513, 4.239, 17.847], [1.145, 3.548, 17.024], [5.113, 9.481, 23.731], [9.075, 4.23, 23.361], [5.119, 2.481, 23.737], [5.12, 5.985, 23.737], [7.923, 9.482, 23.796], [2.353, 4.234, 21.974], [6.335, 5.932, 20.094], [1.084, 4.195, 18.953], [10.324, 4.23, 21.775], [0.317, 6.869, 16.353], [6.316, 0.995, 13.632], [3.161, 7.988, 13.186], [0.845, 1.316, 12.026], [0.445, 0.513, 17.743], [3.541, 8.459, 15.341], [3.255, 1.106, 18.712], [8.599, 4.159, 15.264], [8.781, 7.2, 16.436], [8.242, 0.045, 12.925], [0.033, 5.352, 15.101], [10.303, 10.236, 15.811], [7.031, 7.76, 15.158], [9.968, 0.983, 19.638], [2.858, 1.964, 16.71], [8.862, 7.726, 19.453], [5.264, 4.547, 13.311], [1.041, 8.216, 17.792], [2.345, 6.28, 16.096], [0.917, 7.744, 12.716]]}, "structure_after_r2SCAN": {"cell_angstrom": [10.5, 10.5, 29.0], "elements": "Si Si O O O O Si Si O Si Si Si O O Si O O O O O Si Si Si O Si Si O O Si Si O Si O O O O O Si Si O O O O O O O O O O O Si O Si O O O Si O O O Si O O O O O O O O Si Si O O O O O Hf Hf Hf O O O Hf O O O O O Hf O Hf O Hf O O O O Hf O O Hf O Hf Hf Hf O O Hf Hf O Hf O O O O O Hf O O O O O Hf Hf Hf O Hf O Hf O O O O O O Hf O O O O O Hf O Hf O O O O Dy O Ca O Ca O Dy Dy Dy Dy O O O O Dy", "tags": "1110111010001000001010101001111100010000111001100100101001011110011001011121111112121222212121211222122211121122221211122121211222111122222211211111111111111111111", "positions_angstrom": [[4.8, 1.198, 13.534], [8.114, 1.075, 9.186], [2.17, 5.853, 9.621], [2.651, 1.291, 7.2], [3.957, 10.313, 13.196], [7.482, 8.422, 12.872], [3.911, 9.082, 12.155], [8.625, 1.405, 6.09], [6.135, 6.462, 11.778], [2.862, 2.906, 7.13], [1.826, 6.92, 8.483], [10.411, 3.842, 6.041], [2.76, 4.617, 13.153], [6.499, 3.457, 7.364], [7.624, 4.631, 7.408], [4.256, 3.054, 6.209], [7.015, 5.874, 6.584], [8.949, 10.359, 5.668], [5.309, 8.876, 11.405], [7.37, 8.236, 5.542], [0.226, 0.235, 10.865], [3.783, 0.12, 7.237], [2.759, 4.365, 9.954], [3.461, 9.398, 6.206], [6.653, 7.963, 11.589], [7.291, 8.768, 8.748], [8.755, 1.414, 7.734], [7.564, 5.675, 13.948], [0.238, 4.266, 11.505], [8.048, 3.884, 10.204], [0.231, 5.826, 11.816], [4.052, 3.94, 12.479], [2.096, 7.242, 5.337], [6.136, 8.044, 7.858], [7.091, 1.838, 5.604], [4.131, 2.312, 12.574], [9.135, 4.276, 6.953], [0.604, 6.722, 5.824], [6.324, 7.329, 6.395], [3.176, 3.6, 8.589], [4.67, 1.435, 15.131], [10.43, 9.371, 11.675], [7.44, 2.414, 9.792], [7.843, 4.937, 8.971], [9.776, 2.42, 5.458], [7.491, 8.094, 10.192], [1.507, 8.364, 9.088], [1.421, 3.504, 6.624], [3.222, 7.095, 7.66], [9.634, 3.756, 10.426], [3.409, 7.758, 6.182], [8.639, 8.682, 7.789], [6.677, 5.242, 12.692], [4.869, 7.239, 5.673], [2.756, 9.313, 11.057], [10.0, 7.893, 5.559], [8.78, 8.806, 6.141], [1.246, 0.288, 9.592], [7.026, 10.352, 8.996], [7.451, 4.27, 11.64], [0.605, 1.942, 13.344], [1.58, 3.668, 10.79], [10.467, 3.41, 12.924], [5.224, 0.85, 7.013], [3.758, 9.966, 8.698], [1.758, 2.266, 14.434], [4.068, 4.372, 10.897], [0.204, 5.249, 5.204], [0.657, 6.54, 7.442], [2.385, 9.649, 9.531], [5.748, 2.313, 6.492], [9.23, 0.671, 10.328], [1.134, 2.583, 19.81], [6.222, 0.906, 17.574], [8.19, 2.504, 23.526], [8.674, 2.264, 18.921], [8.276, 6.355, 18.001], [1.911, 4.343, 14.94], [5.64, 7.779, 19.24], [3.7, 3.863, 15.74], [1.222, 9.481, 19.83], [2.94, 6.009, 23.52], [0.424, 7.567, 19.376], [10.632, 2.507, 23.469], [5.123, 6.692, 15.417], [8.192, 6.003, 23.522], [2.934, 9.508, 23.524], [10.586, 7.76, 21.513], [9.337, 7.756, 23.099], [8.302, 4.524, 17.194], [6.75, 9.504, 21.999], [10.503, 5.896, 17.976], [9.338, 0.753, 23.101], [4.329, 6.33, 18.587], [7.863, 4.251, 21.71], [7.709, 2.236, 15.846], [5.584, 9.283, 15.333], [4.084, 0.755, 23.099], [5.336, 0.754, 21.515], [7.865, 0.752, 21.713], [2.385, 9.848, 18.143], [5.337, 7.753, 21.512], [4.084, 7.757, 23.096], [4.086, 4.256, 23.101], [7.302, 2.839, 17.723], [4.188, 9.148, 18.78], [1.538, 5.979, 19.917], [1.5, 6.009, 21.993], [6.591, 0.521, 15.598], [8.253, 9.862, 15.288], [6.75, 6.003, 21.998], [7.864, 7.755, 21.711], [5.336, 4.254, 21.516], [10.588, 0.755, 21.514], [6.507, 9.567, 19.872], [10.633, 6.008, 23.466], [4.341, 5.474, 16.686], [6.681, 7.493, 17.561], [3.257, 4.028, 18.625], [2.614, 7.76, 21.705], [2.615, 0.758, 21.708], [2.678, 10.065, 16.157], [6.749, 2.501, 21.999], [5.008, 4.468, 19.461], [1.498, 9.509, 21.994], [5.984, 2.57, 19.658], [5.257, 0.597, 19.303], [10.628, 9.509, 23.469], [1.501, 2.508, 21.996], [2.939, 2.508, 23.525], [10.034, 1.003, 14.084], [0.722, 8.277, 14.632], [5.748, 4.249, 17.611], [1.283, 3.561, 16.838], [5.375, 9.504, 23.467], [9.337, 4.253, 23.097], [5.381, 2.504, 23.473], [5.383, 6.008, 23.472], [8.185, 9.504, 23.532], [2.615, 4.257, 21.71], [6.625, 5.938, 19.804], [1.308, 4.24, 18.749], [10.587, 4.254, 21.511], [0.445, 6.836, 16.143], [6.402, 0.918, 13.429], [3.255, 7.874, 13.011], [0.924, 1.253, 11.917], [0.737, 0.596, 17.5], [3.653, 8.381, 15.144], [3.452, 1.078, 18.498], [8.79, 4.087, 15.008], [8.963, 7.22, 16.268], [8.372, -0.066, 12.885], [0.189, 5.354, 14.86], [10.447, 10.091, 15.722], [7.127, 7.721, 15.102], [10.234, 1.019, 19.383], [2.92, 1.909, 16.507], [9.024, 7.713, 19.234], [5.391, 4.436, 13.215], [1.08, 8.302, 17.514], [2.487, 6.244, 15.973], [1.009, 7.677, 12.523]]}, "notes_on_the_results": {"known_limit": "Where our DFT code holds a lanthanide's 4f shell in the core, it uses pslibrary's PAW files with an added f projector. That projector was set by agreement with VASP, so a repeat in VASP isn't wholly independent. "}, "run_times": ["melt and quench of 2 cells with the learned potential PET-MAD, 64 runs (163 atoms): 2,611 to 8,496 s each on 4 vCPUs (AMD EPYC, Intel Xeon).", "r²SCAN relaxation in our DFT code, 128 runs (163 atoms): 133 to 1,072 s each on 16 vCPUs (AMD EPYC, Intel Xeon).", "HSE06 single point in our DFT code, 4 runs (163 atoms): 507 to 1,267 s each on 16 vCPUs (AMD EPYC, Intel Xeon)."]}